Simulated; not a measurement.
{"formula": "Ba3Mg2Cu2Sb4", "space_group": "P-3m1", "property": "Seebeck coefficient against doping and temperature", "of": {"carriers": "electrons"}, "method": {"name": "Boltzmann equation at a constant relaxation time, on r²SCAN's bands with spin–orbit coupling and without rVV10", "program": "The DFT code and BoltzTraP2 26.3.1", "known_error": "In our tests on 18 doped crystals with gaps under 1 eV in r²SCAN, it missed 76 measured coefficients by 24 μV/K in the median, and nine in ten by under 100. Our checks add no k-points between the lines that a note describes, so a value can occasionally be off by several times what they show, above all where many bands cross near an edge, as in a supercell."}, "notes": ["The undoped values hang on the gap, and the coefficient above all on the assumption that electrons and holes have the same relaxation time. At 300 K they hold only for a perfect crystal, since a real one's defects can outnumber so few carriers.", "Each mass is that of one parabolic band with as many electrons and the same conductivity or Seebeck coefficient. Those are of the electrons alone, and count the undoped crystal's own among them.", "The values without an axis are for grains of all orientations side by side.", "While one sign of carrier conducts, the coefficient depends on how the relaxation time changes with energy, and not on its length. The second set of values has scattering in proportion to the density of states, which in doped crystals missed measurements by more, nearly always falling short, and sometimes had the wrong sign.", "The highest power factor is sought among the dopings of 10¹⁷ to 10²¹ per cm³ that give the coefficient the carriers' own sign, and leave the Fermi level within 0.5 eV of the gap.", "Doping only moves the Fermi level in the static crystal's bands, which is crude at 10²¹ per cm³. Phonon drag and polarons are left out, and whether the crystal can be so doped or so heated isn't calculated.", "The remaining notes are on the crystal's structure and ground state.", "With spin–orbit coupling a gap in r²SCAN+rVV10 is usually too narrow, so it needn't be nearer the real one than the gap without."], "caution": "Some of these results are doubtful; see the notes after them.", "structure": {"cell": {"a": 4.66, "c": 17.629}, "sites": [["Ba", "1a", 0, 0, 0], ["Ba", "2c", 0, 0, 0.2658], ["Mg", "2d", "1/3", "2/3", 0.4435], ["Cu", "2d", "1/3", "2/3", 0.8667], ["Sb", "2d", "1/3", "2/3", 0.1328], ["Sb", "2d", "1/3", "2/3", 0.6082]], "relaxed_in": "r²SCAN+rVV10", "starting_structure": "a calculated one, made by putting other elements into a structure from the Materials Project or the Crystallography Open Database and relaxing it with the learned potential PET-OMat"}, "values": {"net_doping_per_cm3": [1e+18, 1e+19, 1e+20, 1e+21], "seebeck_coefficient_microvolt_per_K": {"300 K": [-546, -370, -192, -61], "600 K": [56, -295, -281, -112], "900 K": [45, -33, -290, -148]}, "seebeck_coefficient_with_scattering_by_density_of_states_microvolt_per_K": {"300 K": [-256, -295, -128, -37], "600 K": [250, 218, -183, -71], "900 K": [170, 182, 38, -97]}, "seebeck_coefficient_by_axis_microvolt_per_K": {"a": {"300 K": [-555, -382, -202, -63], "600 K": [69, -290, -288, -115], "900 K": [53, -25, -293, -149]}, "c": {"300 K": [-500, -307, -123, -13], "600 K": [-247, -350, -200, -54], "900 K": [-205, -251, -250, -108]}}, "conductivity_over_relaxation_time_1e18_per_ohm_m_s": {"300 K": [0.037, 0.36, 3.5, 34], "600 K": [0.38, 0.46, 3.4, 32], "900 K": [1.6, 1.5, 3.4, 30]}, "conductivity_over_relaxation_time_by_axis_1e18_per_ohm_m_s": {"a": {"300 K": [0.046, 0.45, 4.5, 48], "600 K": [0.55, 0.63, 4.6, 46], "900 K": [2.4, 2.2, 4.8, 43]}, "c": {"300 K": [0.019, 0.19, 1.4, 4.0], "600 K": [0.049, 0.11, 0.84, 3.7], "900 K": [0.14, 0.16, 0.6, 3.4]}}, "undoped_seebeck_coefficient_microvolt_per_K": {"300 K": 278, "600 K": 102, "900 K": 53}, "undoped_seebeck_coefficient_with_scattering_by_density_of_states_microvolt_per_K": {"300 K": 471, "600 K": 242, "900 K": 169}, "undoped_seebeck_coefficient_by_axis_microvolt_per_K": {"a": {"300 K": 310, "600 K": 114, "900 K": 60}, "c": {"300 K": -241, "600 K": -205, "900 K": -199}}, "undoped_conductivity_over_relaxation_time_1e18_per_ohm_m_s": {"300 K": 0.011, "600 K": 0.41, "900 K": 1.6}, "undoped_conductivity_over_relaxation_time_by_axis_1e18_per_ohm_m_s": {"a": {"300 K": 0.016, "600 K": 0.59, "900 K": 2.4}, "c": {"300 K": 0.002, "600 K": 0.046, "900 K": 0.14}}, "undoped_carriers_of_each_sign_per_cm3": {"300 K": 6.1e+16, "600 K": 2.9e+18, "900 K": 1.4e+19}, "fermi_level_above_the_conduction_band_bottom_eV": {"300 K": [-0.1, -0.04, 0.03, 0.18], "600 K": [-0.2, -0.14, -0.02, 0.16], "900 K": [-0.25, -0.22, -0.09, 0.14]}, "conductivity_mass_in_electron_masses": {"300 K": [0.77, 0.78, 0.81, 0.84], "600 K": [0.83, 0.83, 0.84, 0.88], "900 K": [0.88, 0.88, 0.89, 0.94]}, "seebeck_mass_in_electron_masses": {"300 K": [1.8, 1.8, 1.9, 2.1], "600 K": [2.0, 2.0, 2.1, 2.1], "900 K": [2.0, 2.0, 2.0, 2.0]}, "highest_power_factor_over_relaxation_time_1e10_W_per_m_K2_s": {"300 K": 17, "600 K": 42, "900 K": 66}, "doping_at_that_power_factor_per_cm3": {"300 K": 4e+20, "600 K": 6e+20, "900 K": 9e+20}, "seebeck_coefficient_at_that_power_factor_microvolt_per_K": {"300 K": -109, "600 K": -146, "900 K": -156}, "gap_of_these_bands_eV": 0.28}, "ground_state": {"method": "r²SCAN+rVV10", "program": "dft", "energy_above_hull_meV_per_atom": 8, "magnetic_order": "none"}, "notes_on_the_results": {"notes": ["The undoped crystal's own electrons and holes change the coefficient by 10 μV/K or more up to 10¹⁸ per cm³ at 300 K, up to 10¹⁹ at 600 K and up to 10²⁰ at 900 K, and the second set's often at heavier doping and lower temperature too. Those values, of which some even have their sign reversed, hang on the gap, and on giving electrons and holes the same relaxation time. r²SCAN usually makes a gap too narrow. HSE06 gives these bands a gap of 0.56 eV.", "The bands have a gap of 0.28 eV, against a gap of 0.40 eV without spin–orbit coupling.", "The sums count the calculated bands' states within 1.2 eV of the band edges, with BoltzTraP2's limit on the Fermi function's argument (fd._FD_XMAX) set to 60. For the second set, our script finds the mean squared velocity at each energy in bins of 0.005 meV, on up to eight randomly shifted k-meshes.", "BoltzTraP2 interpolated the bands from 1,020 k-points that symmetry leaves distinct, and misses further points near the edges by about 1 meV. The crystal's lattice planes lie up to 17.6 Å apart, so each k-point near a band edge was put on a line of 16 across the zone, at right angles to those planes. As a check, the sums were repeated with lines of half as many, and with a Fourier series that is smoother from one line to the next, and on a coarser mesh of the interpolated bands, each time with other random shifts. That changes the given tables of Seebeck coefficients and conductivities by 1% or less, with a coefficient's size taken as at least 86 μV/K and at most 500.", "The remaining notes are on the crystal's structure and ground state.", "In r²SCAN+rVV10, a gap as narrow as this crystal's is often half the real one, or less."]}, "run_times": {"this_property": ["r²SCAN single point, 2 runs (11 atoms): 7 s (36 k-points) and 17 s (144 k-points) on 4 vCPUs (AMD EPYC).", "r²SCAN single point with band energies (11 atoms, 98 k-points, bands at 73 k-points): 12 s on 16 vCPUs (AMD EPYC).", "r²SCAN single point with band energies (11 atoms, 98 k-points, bands at 30 k-points): 20 s on 4 vCPUs (AMD EPYC).", "r²SCAN+SOC single point with band energies, 4 runs (11 atoms, 98 k-points): from 8 s (bands at 8 k-points) to 69 s (bands at 94 k-points) on 16 vCPUs, summing to 2.3 min.", "r²SCAN+SOC single point with band energies, 4 runs (11 atoms, 98 k-points, bands at 215 k-points): 78 s to 6.2 min each on 16 vCPUs (Intel Xeon), summing to 13 min.", "BoltzTraP2, band interpolation and Boltzmann transport, 4 runs (11 atoms, 9 bands): from 26 s (516 irreducible k-points) to 41 s (1,020 irreducible k-points) on 4 vCPUs (Intel Xeon), summing to 2.1 min.", "Together these used 4.4 vCPU-hours."]}}